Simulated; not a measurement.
{"formula": "HfPd3", "space_group": "P6_3/mmc", "property": "electric field gradients and quadrupole couplings", "method": {"name": "r²SCAN", "program": "our DFT code", "known_error": "In our tests on 74 crystals, 83 quadrupole couplings of various elements lay typically 10% from the measured ones, and within 25% four times in five, though small ones can be far off."}, "notes": ["The gradients are for atoms at rest. Vzz is the tensor's principal value of largest size. A coupling is the size of eQVzz/h, for the isotope's tabulated quadrupole moment Q (Stone, IAEA, INDC(NDS)-0833, 2021). A site's number counts its element's sites in the structure's order.", "Spin–orbit coupling is left out, which can move the gradients at and beside Hf. In our tests it moved some heavy elements' by next to nothing, and Bi's in Bi₂Se₃ by over half."], "caution": "Some of these results are doubtful; see the notes after them.", "structure": {"cell": {"a": 5.62, "c": 9.228}, "sites": [["Hf", "2a", 0, 0, 0], ["Hf", "2c", "1/3", "2/3", 0.25], ["Pd", "6g", 0.5, 0, 0], ["Pd", "6h", 0.8309, 0.6618, 0.25]], "relaxed_in": "r²SCAN", "starting_structure": "a measured one from the Crystallography Open Database"}, "values": {"sites": {"Hf1": {"Vzz_1e21_V_per_m2": -9.18, "asymmetry": 0.0, "Vzz_axis": "along c", "isotope": "177Hf", "quadrupole_coupling_size_MHz": 748, "highest_NQR_line_MHz": 160}, "Hf2": {"Vzz_1e21_V_per_m2": -0.55, "asymmetry": 0.0, "Vzz_axis": "along c", "isotope": "177Hf", "quadrupole_coupling_size_MHz": 44.4, "highest_NQR_line_MHz": 9.52}, "Pd1": {"Vzz_1e21_V_per_m2": -10.8, "asymmetry": 0.18, "isotope": "105Pd", "quadrupole_coupling_size_MHz": 172, "highest_NQR_line_MHz": 51.4}, "Pd2": {"Vzz_1e21_V_per_m2": 7.34, "asymmetry": 0.07, "isotope": "105Pd", "quadrupole_coupling_size_MHz": 117, "highest_NQR_line_MHz": 35.1}}}, "ground_state": {"method": "r²SCAN", "program": "our DFT code", "energy_above_hull_meV_per_atom": 0, "magnetic_order": "none"}, "notes_on_the_results": {"notes": ["At Hf2, a coarser mesh of k-points changes the gradient by 20%.", "The gradient at Pd1 and Pd2 is what is left of large parts that cancel. In our repeats of gradients over 0.3 × 10²¹ V/m² that passed our other checks, our DFT code's and VASP's sizes differed by over a quarter at 3 of 36 sites of Pd and 12 of 55 of Pt.", "At Pd1 and Pd2, a coarser mesh of k-points may change the gradient by up to a quarter, or by 0.04 × 10²¹ V/m² where it is small."]}, "run_times": {"this_property": ["Our DFT code, r²SCAN single point with electric field gradients (16 atoms, 1,008 k-points): 15 s on 16 vCPUs (AMD EPYC).", "Our DFT code, r²SCAN single point with electric field gradients (16 atoms, 486 k-points): 37 s on 4 vCPUs (AMD EPYC).", "Together these used 6.5 vCPU-minutes."]}}